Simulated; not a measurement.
{"formula": "Y6Ni2Au", "space_group": "Immm", "property": "Bader charges", "method": {"name": "r²SCAN, with Bader's analysis of the density", "program": "our DFT code", "known_error": "In our tests on over 100 crystals, our DFT code's and VASP's mean charges of an element differed by 0.01 e in the median, and by about 0.3 e at most, in perchlorates, where our DFT code's match a calculation with all the electrons."}, "notes": ["Sites are numbered by element in the order of the structure's list, and are given only where an element's atoms differ by 0.05 e or more.", "A Bader charge is not an oxidation state: in a salt it's usually smaller, and in an alloy it also counts how the atoms share the space.", "Our own script averages the atoms' charges, and gives any maximum of the density on a bond between two like atoms of a non-metal or metalloid to those atoms.", "Electrons between the atoms, as in an electride, count as an atom's unless the density has a maximum there.", "The values leave out spin–orbit coupling."], "structure": {"cell": {"a": 9.373, "b": 9.62, "c": 9.789}, "sites": [["Y", "8l", 0, 0.309, 0.2414], ["Y", "8m", 0.1915, 0, 0.1712], ["Y", "8n", 0.2791, 0.3212, 0], ["Ni", "4g", 0, 0.1517, 0], ["Ni", "4i", 0, 0, 0.3828], ["Au", "2b", 0, 0.5, 0.5], ["Au", "2d", 0.5, 0, 0.5]], "relaxed_in": "r²SCAN", "starting_structure": "a calculated one from the Alexandria database"}, "values": {"mean_charges_e": {"Y": 1.12, "Ni": -1.97, "Au": -2.76}, "charges_of_unlike_sites_e": {"Y1": 0.86, "Y2": 1.24, "Y3": 1.25, "Au1": -2.92, "Au2": -2.59}, "mean_basin_volumes_Å3": {"Y": 21.1, "Ni": 26.4, "Au": 41.2}}, "ground_state": {"method": "r²SCAN", "program": "our DFT code", "energy_above_hull_meV_per_atom": 27, "magnetic_order": "none"}, "run_times": {"this_property": ["Our DFT code, r²SCAN single point with Bader charges (18 atoms, 6×6×6 k-mesh): 48 s on 16 vCPUs (Intel Xeon)."]}}